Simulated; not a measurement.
{"reaction": "ZrCl3(NSi2H6) → ZrCl3 + NSi2H6", "what": "Loss of NSi2H6 from trichloro(disilylamido)zirconium as a radical, in the gas", "ligands": {"NSi2H6": "disilylamido"}, "about": "Each species is calculated as one uncharged molecule in vacuum, in its lowest form found, whatever its form in a real solid, liquid or vapour. Molecules are chosen to fill series, and some have never been made.", "series": ["Loss of NSi2H6 from MCl3(NSi2H6) as a radical, in the gas", "Loss of X from ZrCl3X as a radical, in the gas"], "method": {"program": "The DFT code, in Gaussian basis sets, with all electrons and scalar relativity (X2C).", "structures": "Shapes, conformers and spins were searched with the learned potential OrbMol-v2. The lowest few of each spin were then relaxed in PBE0-D3(BJ), which also gave the harmonic vibrations. That used x2c-TZVPPall on C and H, and the energies' basis on other atoms.", "energies": "Single points on those structures, each with a search for lower electronic states, in x2c-TZVPPall (quadruple zeta from K on) with added diffuse functions, and with no counterpoise correction. Open shells are unrestricted, and so is a singlet where that lowers it. Each species has the spin that is lowest in ωB97M-V, which is the main method. ωB97M(2) is a double hybrid. Its second-order term can fail badly for a partly filled d shell, above all in the first row.", "CCSD(T)": "On restricted Hartree–Fock orbitals, in x2c-TZVPPall, plus MP2's change on going to x2c-QZVPPall with added diffuse functions. Hf to Hg instead have cc-pwCVTZ-PP and cc-pwCVQZ-PP, with core potentials. The valence is correlated, with any shells just under it, and the rest is frozen. It isn't extrapolated to a complete basis.", "thermal_terms": "An ideal gas at 1 bar, of rigid rotors with PBE0-D3(BJ)'s unscaled harmonic vibrations. The entropy of modes under about 100 cm⁻¹ is damped by Grimme's formula. Only one conformer counts, so entropies and free energies of floppy molecules are rough. All the methods share these terms, and the spin–orbit shift.", "charges_and_bond_orders": "Intrinsic charges and spin populations come from the DFT code's own form of intrinsic atomic orbitals, and bond orders are Wiberg–Mayer indices in similar orbitals.", "spin_orbit_coupling": "Its shift is that of self-consistent two-component PBE0, in a triple-zeta basis with spin–orbit core potentials on heavy atoms. A light degenerate radical has its first-order lowering instead, and a free F, Cl or Br atom has its hydride's shift plus that lowering (an atom's from the DFT code's built-in PBE atom)."}, "check_against_measurements": "This reaction counts as unchecked, as the check had too few cases like it. On 30 measured transition metals' bond enthalpies (nearly all to F, Cl or methyl, and none of them to Zr or Hf), ωB97M-V is off by a mean of 18 kJ/mol (4.8%), and passes the marks that were set beforehand.", "check_of_the_search": "Of 139 random reactions that were searched again, with 2.5 times the effort and other random starts, 0 of 263 species and 2 of 32 saddles came out over 4 kJ/mol lower. The largest fall in a barrier was 41 kJ/mol (13%). The reaction enthalpies moved by a mean of 0.1 kJ/mol (0.04%). That leaves out 1 whose repeat hadn't ended.", "products_less_reactants": {"enthalpy_at_298_K_kJ_per_mol": {"ωB97M-V": 448.1, "PBE0-D3(BJ)": 441.6, "r²SCAN-D4": 432.4, "ωB97M(2)": 458.1, "CCSD(T)": 459.4}, "agreement": "The 5 values agree on its sign. They span 27 kJ/mol, or 6% of ωB97M-V's.", "its_parts_kJ_per_mol": {"ωB97M-V electronic energy": 457.4, "spin–orbit shift": -0.1, "PBE0-D3(BJ) zero-point energy": -10.4, "heating to 298 K": 1.3}, "PBE0-D3(BJ)_entropy_at_298_K_J_per_mol_K": 190, "ωB97M-V_Gibbs_energy_at_1_bar_kJ_per_mol": {"298 K": 391, "500 K": 352, "700 K": 314}, "D3(BJ)_dispersion's_part_of_PBE0's_value_kJ_per_mol": 22.0}, "the_broken_bond_in_PBE0-D3(BJ)": {"ligand": "NSi2H6", "distances_Å": {"Zr–N": 2.004}, "bond_order": 1.03, "relaxed_force_constant_N_per_m": 262, "ligand's_intrinsic_charge_e": -0.25, "ligand's_Bader_charge_e": -0.51, "electronic_energy_to_part_the_unrelaxed_fragments_kJ_per_mol": 483, "their_relaxation_afterwards_kJ_per_mol": {"the rest": -20, "the ligand": -12}}, "ceilings_on_the_rate": {"method": "A rough ceiling, as no path was searched: the equilibrium constant, times the rate at which the two products would rejoin if every collision of hard spheres 5 Å across did so, and at most kT/h. A barrier to rejoining, a change of spin or the need to line up makes the real rate lower, perhaps by powers of ten. It's the forward rate alone, in the high-pressure limit, so a small molecule at a reactor's pressure can be far slower, and a surface far faster. The rates aren't checked against measurements, and an error of 10 kJ/mol changes one 8-fold at 300 °C. The methods share their entropies, whose error can be tenfold too, and isn't in the spread.", "200 °C": {"log10_of_the_rate_per_s": {"ωB97M-V": -29.7, "PBE0-D3(BJ)": -29.0, "r²SCAN-D4": -28.0, "ωB97M(2)": -30.8, "CCSD(T)": -31.0}, "spread_across_methods_in_powers_of_ten": 3.0, "in_ωB97M-V": {"set_by": "the products' parting", "ΔH_kJ_per_mol": 446, "log10_of_the_prefactor_of_exp(−ΔH/RT)_per_s": 19.5}}, "300 °C": {"log10_of_the_rate_per_s": {"ωB97M-V": -21.1, "PBE0-D3(BJ)": -20.5, "r²SCAN-D4": -19.7, "ωB97M(2)": -22.0, "CCSD(T)": -22.2}, "spread_across_methods_in_powers_of_ten": 2.5, "in_ωB97M-V": {"set_by": "the products' parting", "ΔH_kJ_per_mol": 445, "log10_of_the_prefactor_of_exp(−ΔH/RT)_per_s": 19.4}}, "400 °C": {"log10_of_the_rate_per_s": {"ωB97M-V": -15.1, "PBE0-D3(BJ)": -14.6, "r²SCAN-D4": -13.9, "ωB97M(2)": -15.9, "CCSD(T)": -16.0}, "spread_across_methods_in_powers_of_ten": 2.1, "in_ωB97M-V": {"set_by": "the products' parting", "ΔH_kJ_per_mol": 444, "log10_of_the_prefactor_of_exp(−ΔH/RT)_per_s": 19.3}}}, "species": [{"species": "ZrCl3(NSi2H6)", "name": "trichloro(disilylamido)zirconium", "formula": "H6Cl3NSi2Zr", "spin": "singlet", "starts_relaxed": {"by the learned potential": 16, "by DFT, until clearly higher": 1}, "in_PBE0-D3(BJ)": {"bonds_to_the_centre": [{"ligand": "Cl", "count": 2, "distances_Å": {"Zr–Cl": 2.343}, "bond_order": 0.98, "relaxed_force_constant_N_per_m": 226, "ligand's_intrinsic_charge_e": -0.36}, {"ligand": "Cl", "count": 1, "distances_Å": {"Zr–Cl": 2.331}, "bond_order": 1.04, "relaxed_force_constant_N_per_m": 236, "ligand's_intrinsic_charge_e": -0.33}, {"ligand": "NSi2H6", "count": 1, "distances_Å": {"Zr–N": 2.004}, "bond_order": 1.03, "relaxed_force_constant_N_per_m": 262, "ligand's_intrinsic_charge_e": -0.25}], "angles_degrees": {"Cl–Zr–Cl": [110, 114], "Cl–Zr–N": [103, 110]}, "centre's_charge_e": {"intrinsic": 1.31, "Bader": 2.39}, "dipole_moment_D": 2.36, "highest_filled_level_eV": -8.43, "orbital_gap_eV": 6.23, "zero_point_energy_kJ_per_mol": 157.7, "entropy_at_298_K_J_per_mol_K": 477, "strongest_harmonic_infrared_bands_[cm⁻¹,km/mol]": [[413, 248], [889, 480], [925, 668], [984, 193], [2235, 359]], "atoms_Å": "Zr 0.000 0.000 0.000; Cl -1.122 -1.776 1.037; Cl -1.511 1.303 -1.205; Cl 1.186 1.357 1.496; Si 2.438 -1.697 -0.678; N 1.227 -0.697 -1.422; Si 1.194 -0.424 -3.147; H 2.070 -1.640 0.774; H 3.806 -1.158 -0.855; H 2.373 -3.104 -1.141; H 1.347 1.020 -3.442; H -0.081 -0.916 -3.720; H 2.328 -1.174 -3.750"}}, {"species": "ZrCl3", "name": "zirconium trichloride", "formula": "Cl3Zr", "spin": "doublet", "⟨S²⟩_in_ωB97M-V": 0.751, "starts_relaxed": {"by the learned potential": 16, "by DFT, until clearly higher": 5}, "in_PBE0-D3(BJ)": {"bonds_to_the_centre": [{"ligand": "Cl", "count": 3, "distances_Å": {"Zr–Cl": 2.327}, "bond_order": 1.03, "relaxed_force_constant_N_per_m": 235, "ligand's_intrinsic_charge_e": -0.36}], "angles_degrees": {"Cl–Zr–Cl": [120]}, "centre's_charge_e": {"intrinsic": 1.07, "Bader": 1.92}, "centre's_intrinsic_spin_population": 1.05, "dipole_moment_D": 0.0, "highest_filled_level_eV": -6.25, "orbital_gap_eV": 3.61, "zero_point_energy_kJ_per_mol": 8.6, "entropy_at_298_K_J_per_mol_K": 342, "strongest_harmonic_infrared_bands_[cm⁻¹,km/mol]": [[423, 245]], "atoms_Å": "Zr 0.000 0.000 0.000; Cl 0.529 -2.262 0.126; Cl -2.108 0.664 -0.728; Cl 1.581 1.598 0.600"}}, {"species": "NSi2H6", "name": "disilylaminyl radical", "formula": "H6NSi2", "smiles": "[SiH3][N][SiH3]", "spin": "doublet", "⟨S²⟩_in_ωB97M-V": 0.754}], "run_times": ["search over shapes, conformers and spins, with the learned potential OrbMol-v2, 3 runs (4 to 13 atoms): 11 to 41 s each on 4 vCPUs (AMD EPYC).", "PBE0-D3(BJ) relaxations and vibrations, in the DFT code (13 atoms): 255 s on 8 vCPUs (AMD EPYC).", "single points in four functionals, with PBE0's charges and bond orders, in the DFT code (13 atoms): 108 s on 8 vCPUs (AMD EPYC).", "PBE0-D3(BJ) relaxations and vibrations, in the DFT code, 2 runs (4 to 9 atoms): 34 to 356 s each on 4 vCPUs (AMD EPYC).", "single points in four functionals, with PBE0's charges and bond orders, in the DFT code, 2 runs (4 to 9 atoms): 33 to 59 s each on 4 vCPUs (AMD EPYC).", "PBE0 single points without and with spin–orbit coupling, in the DFT code, 3 runs (4 to 13 atoms): 27 to 111 s each on 4 vCPUs (AMD EPYC).", "CCSD(T) in a triple-zeta basis, and MP2 in a quadruple-zeta one, in the DFT code (13 atoms): 282 s on 16 vCPUs (AMD EPYC).", "CCSD(T) in a triple-zeta basis, and MP2 in a quadruple-zeta one, in the DFT code, 2 runs (4 to 9 atoms): 49 to 82 s each on 8 vCPUs (AMD EPYC).", "PBE0-D3(BJ) single points of the two unrelaxed fragments, in the DFT code (4 atoms): 19 s on 4 vCPUs (AMD EPYC)."]}